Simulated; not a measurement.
{"formula": "BaMg4Mn6O15", "space_group": "Im-3m", "property": "a calculation that gave no result", "of": {"calculation": "a metal's optical spectrum", "settings": {"wavelength": 633, "thickness": 10, "windows": true}}, "method": {"name": "a metal's optical spectrum, for the crystal as relaxed in r²SCAN+U (U = 1.7 eV on Mn)", "program": "dft"}, "notes": ["The remaining notes are on the crystal's structure and ground state.", "r²SCAN+U can choose the wrong magnetic order, or give one to a crystal that really has none."], "caution": "The crystal's structure or ground state is in some doubt; see the notes after the results.", "structure": {"cell": {"a": 8.273}, "sites": [["Ba", "2a", 0, 0, 0], ["Mg", "8c", 0.25, 0.25, 0.25], ["Mn", "12d", 0.25, 0, 0.5], ["O", "6b", 0, 0.5, 0.5], ["O", "24h", 0, 0.266, 0.266]], "relaxed_in": "r²SCAN+U (U = 1.7 eV on Mn)", "starting_structure": "a guess, made by putting other elements into another crystal's structure, and relaxing or resizing it with learned potentials"}, "ground_state": {"method": "r²SCAN+U", "program": "dft", "energy_above_hull_meV_per_atom": 2, "magnetic_order": "ferromagnetic"}, "notes_on_the_results": {"notes": ["It was stopped before it finished.", "The remaining notes are on the crystal's structure and ground state.", "The crystal's relaxation began in space group R32 with 26 atoms in the primitive cell, and ended within 0.03 Å of the higher symmetry of space group Im-3m.", "The crystal comes out as a metal with its U, which suits insulators: a U favours moments, and an order of charges or orbitals that would open a gap can be missed."]}, "run_times": {"this_calculation": ["r²SCAN+U single point with independent-particle optics, unfinished (26 atoms, 432 k-points, 129 empty bands, spin-polarised): 5.0 h on 16 vCPUs (AMD EPYC)."]}}